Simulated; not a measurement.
{"material": "amorphous SiO₂/largely crystalline HfO₂ with an oxide layer of 50% Al and 50% Po", "family": "dipole layers between amorphous silica and largely crystalline hafnia", "design": {"dopant": "Al", "codopant": "Po", "share": 50}, "added_cations_1e14_per_cm2": {"Al": 3.63, "Po": 3.63}, "method": "Learned potentials made this structure. NEP89 quenched the two films, and PET-MAD relaxed them, and then, with every mass set to 25 u, melted the middle of the stack at 5000 K, held it at 3200 K for 4.5 ps, cooled it to 1400 K in 9 ps and then to 100 K, and relaxed it. r²SCAN at 500 eV (PAW, Γ point, dipole correction) then relaxed it for up to 12 steps, towards 0.12 eV/Å. Atoms tagged 0 stayed where the potentials put them, and those tagged 2 moved as one body. The undoped stacks' and crystalline oxides' values were calculated beforehand in the DFT code, with the same PAW files. A threshold shift is the vacuum step of a blank, which is the same stack with a layer of HfO₂, less this stack's.", "check_against_measurements": "This method missed its check: for six elements, differences between mean shifts were 0.32 V off, where 0.25 was allowed and predicting no change gives 0.44. That supports a large change's direction, and not its size. The other quantities are unchecked. Measured with Al alone, in other stacks: +40 mV for each 10¹⁴/cm² (Suarez-Segovia et al., IEEE Electron Device Letters), and +0.12 V for 0.56 nm of its oxide (Zheng et al., IEEE Transactions on Electron Devices, 2022). No measured shift was compared for Po.", "limits": "There is no silicon channel, gate metal or fixed charge, and the layer was put at the interface by hand. The potentials have no explicit long-range electrostatics. PET-MAD's energies favour large dipoles more than r²SCAN's do, so it probably exaggerates differences between layers. The slab's free faces can set its gap. The melt's height is fixed by an assumed volume for each oxide, which the added thickness mostly repeats.", "note": "This is one small glass. Its step scatters from glass to glass by 0.6 to 1.2 V, depending on the layer, so only the mean of many is a prediction. A state's shares are as the DFT code divides it among the atoms, and another division would give other shares.", "zero_of_the_shifts": "The blank only adds HfO₂ to HfO₂, which should shift nothing, yet its vacuum step lies 0.26 ± 0.05 V from that of the stack with no layer, for an unknown cause. So the zero of these shifts is unsure by about that much, and those from the blank were mostly more negative than the measured ones.", "threshold_shift_of_all_cells_V": {"mean": -0.625, "standard_error": 0.078, "cells": 123, "mean_from_the_stack_with_no_layer": -0.358}, "r2SCAN": {"vacuum_step_hafnia_less_silica_eV": 0.047, "slab_gap_eV": 2.808, "highest_filled_state_shares": {"O": 0.95, "Si": 0.0, "Hf": 0.05, "Po": 0.0, "Al": 0.0}, "lowest_empty_state_shares": {"O": 0.44, "Si": 0.0, "Hf": 0.03, "Po": 0.51, "Al": 0.01}, "threshold_shift_V": -0.594, "largest_force_left_eV_per_angstrom": 0.766, "dopants": {"Al": {"effective_coordination_number": 3.86, "oxygen_bond_angstrom": 1.766, "share_of_its_oxygens_on_Si": 0.38, "share_of_its_oxygens_on_Hf": 0.31}, "Po": {"effective_coordination_number": 3.35, "oxygen_bond_angstrom": 2.064, "share_of_its_oxygens_on_Si": 0.15, "share_of_its_oxygens_on_Hf": 0.46}}, "Si_O_Si_bridges": 44, "oxygens_on_one_Si": 8, "O_O_bonds": 0}, "structure_from_the_learned_potentials": {"cell_angstrom": [10.5, 10.5, 29.0], "elements": "O O Si Si O O O O O Si O O O Si Si Si O O Si O Si O O Si O Si O Si O O O O O O O Si Si O Si O Si Si Si O O O Si Si O Si O O O O Si O O Si O O O O O O Si O O O O O Si O Hf O O O O Hf Hf Hf O O O O O Hf O Hf O Hf O O O O Hf Hf O O Hf O O O Hf Hf Hf O O O O Hf O O Hf O O Hf Hf O O O O O O O O Hf O Hf O O O O Hf O O O Hf Hf O Hf O O Hf O O Po Po O O O O Al O Al O O O Al Al O O Po O O Po O", "tags": "0101110001010011111010110011101101100000001000010100000110111011010100112212122211112121211122221212111212221122211211221221111211121221222112121111111111111111111111", "positions_angstrom": [[4.548, 9.423, 6.256], [9.839, 3.523, 9.312], [1.286, 8.733, 8.865], [0.491, 2.457, 9.756], [1.22, 1.91, 14.686], [3.918, 1.84, 11.088], [8.358, 1.677, 8.427], [8.595, 7.397, 7.72], [8.01, 4.345, 7.532], [4.371, 5.468, 10.103], [7.079, 8.586, 5.767], [10.383, 1.311, 10.718], [4.397, 6.359, 8.643], [4.321, 5.8, 7.147], [2.286, 0.666, 14.71], [3.556, 0.757, 12.266], [9.032, 8.711, 9.93], [8.005, 5.087, 12.115], [9.301, 5.908, 11.514], [0.946, 1.65, 8.409], [9.388, 7.367, 9.098], [2.76, 8.645, 8.178], [5.975, 1.488, 9.674], [1.539, 3.563, 14.717], [8.089, 6.135, 5.54], [7.242, 4.876, 6.187], [3.461, 8.916, 18.189], [4.549, 2.333, 9.69], [3.59, 1.265, 13.841], [6.336, 0.711, 5.285], [9.824, 9.42, 15.472], [2.945, 5.442, 10.957], [6.229, 2.314, 7.324], [7.156, 7.023, 16.212], [2.095, 3.989, 13.168], [0.662, 1.818, 6.798], [0.393, 9.435, 6.191], [3.767, 2.085, 8.258], [6.037, 2.273, 5.726], [2.039, 2.406, 6.222], [8.977, 3.139, 7.996], [6.831, 1.205, 8.324], [0.683, 0.027, 11.327], [0.237, 0.528, 5.892], [6.647, 10.227, 7.704], [4.456, 2.57, 5.586], [3.451, 2.866, 6.841], [8.841, 8.829, 11.535], [1.895, 8.942, 5.749], [1.75, 4.523, 11.663], [9.952, 2.892, 6.713], [6.951, 3.549, 5.215], [3.434, 4.455, 7.123], [9.718, 8.455, 5.597], [8.378, 7.651, 6.132], [4.781, 3.932, 9.74], [1.59, 3.312, 10.564], [3.227, 8.516, 6.604], [10.011, 9.79, 12.175], [0.272, 5.271, 11.748], [1.947, 0.602, 12.089], [3.613, 6.975, 6.276], [5.929, 3.932, 12.811], [5.555, 5.992, 11.1], [6.135, 9.835, 6.206], [8.94, 6.073, 9.945], [0.512, 7.299, 9.042], [9.161, 7.372, 12.213], [0.296, 9.447, 7.804], [5.799, 5.492, 6.581], [6.357, 5.479, 12.44], [1.336, 9.53, 10.237], [1.451, 0.182, 22.256], [5.286, 8.936, 21.776], [8.83, 9.023, 18.083], [0.082, 0.186, 23.728], [1.21, 7.26, 20.022], [9.288, 1.931, 23.356], [1.45, 7.182, 22.254], [9.288, 8.93, 23.358], [6.701, 5.437, 18.382], [6.453, 1.072, 13.301], [1.239, 1.991, 18.164], [1.194, 5.385, 18.145], [5.331, 7.185, 23.734], [7.554, 7.346, 18.201], [8.142, 0.181, 23.784], [5.094, 5.448, 19.619], [2.562, 1.932, 21.972], [10.398, 5.407, 19.677], [3.856, 3.708, 19.722], [6.338, 3.531, 16.424], [0.083, 7.185, 23.729], [8.142, 3.682, 23.783], [4.035, 8.93, 23.359], [6.699, 7.182, 22.26], [6.254, 6.517, 13.614], [0.035, 5.438, 21.771], [2.409, 0.236, 18.346], [7.81, 1.932, 21.972], [7.323, 0.535, 16.34], [9.155, 0.162, 20.017], [7.572, 3.542, 18.283], [1.45, 3.682, 22.255], [4.955, 8.922, 19.67], [8.142, 7.181, 23.785], [5.331, 0.184, 23.733], [7.811, 5.433, 21.971], [8.921, 4.401, 17.07], [4.926, 1.987, 19.741], [7.813, 8.931, 21.972], [5.331, 3.684, 23.735], [4.035, 5.431, 23.361], [9.713, 6.901, 16.771], [1.168, 3.674, 20.123], [4.035, 1.931, 23.361], [7.698, 0.141, 18.559], [6.419, 7.275, 20.091], [0.036, 8.936, 21.772], [5.284, 5.437, 21.777], [3.919, 7.133, 19.891], [0.082, 3.683, 23.727], [2.89, 3.683, 23.783], [6.3, 8.99, 18.174], [3.754, 5.507, 17.985], [10.312, 1.987, 19.628], [6.402, 3.555, 20.093], [6.7, 0.181, 22.261], [6.407, 0.18, 20.17], [8.806, 1.842, 18.222], [9.163, 7.029, 19.557], [2.89, 0.182, 23.783], [2.516, 7.076, 18.327], [0.035, 1.937, 21.77], [2.564, 8.932, 21.968], [1.183, 0.182, 20.098], [9.287, 5.432, 23.357], [6.699, 3.682, 22.26], [5.284, 1.937, 21.777], [2.474, 3.756, 18.078], [3.847, 0.267, 19.825], [2.889, 7.182, 23.782], [10.22, 8.948, 19.678], [2.563, 5.432, 21.97], [1.997, 9.648, 14.229], [5.398, 1.826, 16.254], [8.402, 0.078, 14.695], [8.53, 2.655, 14.026], [2.809, 0.148, 16.221], [4.468, 8.147, 15.292], [0.838, 9.271, 18.027], [2.925, 8.802, 15.51], [9.141, 3.842, 19.671], [0.148, 8.393, 16.607], [0.251, 4.528, 14.896], [6.249, 1.722, 18.188], [4.5, 9.966, 12.138], [6.067, 7.635, 14.975], [6.102, 9.897, 12.766], [7.402, 9.446, 11.731], [2.523, 3.736, 15.995], [7.476, 2.606, 12.391], [3.812, 1.998, 17.836], [1.81, 7.719, 16.349], [8.994, 5.514, 15.47], [6.783, 9.176, 14.28]]}, "structure_after_r2SCAN": {"cell_angstrom": [10.5, 10.5, 29.0], "elements": "O O Si Si O O O O O Si O O O Si Si Si O O Si O Si O O Si O Si O Si O O O O O O O Si Si O Si O Si Si Si O O O Si Si O Si O O O O Si O O Si O O O O O O Si O O O O O Si O Hf O O O O Hf Hf Hf O O O O O Hf O Hf O Hf O O O O Hf Hf O O Hf O O O Hf Hf Hf O O O O Hf O O Hf O O Hf Hf O O O O O O O O Hf O Hf O O O O Hf O O O Hf Hf O Hf O O Hf O O Po Po O O O O Al O Al O O O Al Al O O Po O O Po O", "tags": "0101110001010011111010110011101101100000001000010100000110111011010100112212122211112121211122221212111212221122211211221221111211121221222112121111111111111111111111", "positions_angstrom": [[4.548, 9.423, 6.256], [9.823, 3.532, 9.311], [1.286, 8.733, 8.865], [0.491, 2.482, 9.75], [1.208, 2.108, 14.588], [3.905, 1.904, 11.043], [8.358, 1.677, 8.427], [8.595, 7.397, 7.72], [8.01, 4.345, 7.532], [4.383, 5.493, 10.095], [7.079, 8.586, 5.767], [10.379, 1.336, 10.705], [4.397, 6.359, 8.643], [4.321, 5.8, 7.147], [2.295, 0.909, 14.644], [3.564, 0.82, 12.219], [9.066, 8.756, 9.891], [8.004, 5.138, 12.099], [9.262, 5.995, 11.492], [0.946, 1.65, 8.409], [9.39, 7.393, 9.091], [2.76, 8.645, 8.178], [5.98, 1.516, 9.669], [1.431, 3.771, 14.649], [8.089, 6.135, 5.54], [7.242, 4.876, 6.187], [3.463, 9.257, 17.971], [4.56, 2.371, 9.664], [3.596, 1.44, 13.736], [6.336, 0.711, 5.285], [10.068, 10.286, 15.599], [2.941, 5.492, 10.891], [6.229, 2.314, 7.324], [7.236, 7.26, 16.119], [2.022, 4.174, 13.116], [0.662, 1.818, 6.798], [0.393, 9.435, 6.191], [3.767, 2.085, 8.258], [6.037, 2.273, 5.726], [2.039, 2.406, 6.222], [8.977, 3.139, 7.996], [6.831, 1.205, 8.324], [0.682, 0.052, 11.309], [0.237, 0.528, 5.892], [6.647, 10.227, 7.704], [4.456, 2.57, 5.586], [3.451, 2.866, 6.841], [8.8, 8.923, 11.48], [1.895, 8.942, 5.749], [1.711, 4.631, 11.602], [9.952, 2.892, 6.713], [6.951, 3.549, 5.215], [3.434, 4.455, 7.123], [9.718, 8.455, 5.597], [8.378, 7.651, 6.132], [4.825, 3.963, 9.721], [1.563, 3.375, 10.546], [3.227, 8.516, 6.604], [10.002, 9.825, 12.154], [0.252, 5.406, 11.661], [1.959, 0.633, 12.035], [3.613, 6.975, 6.276], [5.958, 3.99, 12.832], [5.56, 6.021, 11.098], [6.135, 9.835, 6.206], [8.887, 6.118, 9.924], [0.512, 7.299, 9.042], [9.054, 7.46, 12.173], [0.296, 9.447, 7.804], [5.799, 5.492, 6.581], [6.372, 5.534, 12.444], [1.33, 9.54, 10.229], [1.328, 0.522, 22.05], [5.162, 9.276, 21.57], [8.724, 9.31, 17.907], [-0.041, 0.526, 23.522], [1.069, 7.57, 19.834], [9.164, 2.271, 23.15], [1.327, 7.522, 22.048], [9.164, 9.27, 23.152], [6.501, 5.77, 18.238], [6.393, 1.205, 13.122], [1.228, 2.28, 17.97], [1.112, 5.767, 17.915], [5.208, 7.525, 23.528], [7.407, 7.668, 18.138], [8.019, 0.521, 23.578], [4.923, 5.787, 19.466], [2.439, 2.272, 21.766], [10.252, 5.693, 19.397], [3.75, 4.033, 19.606], [6.723, 3.919, 16.191], [-0.04, 7.524, 23.523], [8.019, 4.022, 23.577], [3.912, 9.27, 23.154], [6.576, 7.522, 22.055], [6.308, 6.606, 13.588], [-0.088, 5.778, 21.565], [2.333, 0.53, 18.185], [7.687, 2.272, 21.766], [7.246, 0.861, 16.102], [9.081, 0.506, 19.754], [7.578, 3.959, 18.259], [1.327, 4.022, 22.049], [4.882, 9.295, 19.475], [8.019, 7.521, 23.579], [5.208, 0.524, 23.527], [7.688, 5.773, 21.765], [9.007, 5.339, 17.494], [4.875, 2.342, 19.528], [7.69, 9.271, 21.766], [5.208, 4.024, 23.529], [3.911, 5.771, 23.155], [9.961, 7.416, 15.772], [1.078, 4.021, 19.842], [3.912, 2.27, 23.155], [7.649, 0.487, 18.317], [6.3, 7.64, 19.915], [-0.087, 9.276, 21.566], [5.161, 5.776, 21.571], [3.806, 7.506, 19.72], [-0.041, 4.023, 23.521], [2.767, 4.023, 23.577], [6.219, 9.344, 17.973], [3.643, 5.834, 17.835], [10.25, 2.286, 19.427], [6.317, 3.891, 19.906], [6.577, 0.521, 22.055], [6.319, 0.542, 19.929], [8.787, 2.248, 17.97], [9.053, 7.348, 19.348], [2.767, 0.521, 23.577], [2.408, 7.431, 18.19], [-0.088, 2.277, 21.564], [2.441, 9.272, 21.762], [1.079, 0.478, 19.868], [9.164, 5.772, 23.151], [6.576, 4.022, 22.055], [5.161, 2.277, 21.571], [2.392, 4.104, 17.95], [3.756, 0.646, 19.604], [2.766, 7.522, 23.576], [10.131, 9.237, 19.448], [2.439, 5.772, 21.764], [1.996, 9.855, 14.265], [5.499, 2.372, 16.067], [8.479, 0.386, 14.558], [8.637, 2.609, 13.699], [2.941, 0.489, 16.119], [4.654, 8.53, 15.075], [0.863, 9.427, 17.832], [3.147, 9.145, 15.496], [9.036, 4.071, 19.696], [0.421, 8.825, 16.163], [0.034, 4.557, 14.851], [6.258, 2.138, 17.989], [4.499, 10.024, 12.107], [6.194, 7.856, 14.847], [6.132, 9.994, 12.687], [7.386, 9.634, 11.54], [2.453, 4.035, 15.86], [7.419, 2.668, 12.187], [3.883, 2.492, 17.599], [2.027, 8.006, 16.182], [8.931, 5.777, 15.494], [7.004, 9.274, 14.086]]}, "run_times": ["melt and quench of 2 cells with the learned potential PET-MAD, 64 runs (166 atoms): 2,505 to 5,119 s each on 4 vCPUs (AMD EPYC, Intel Xeon).", "r²SCAN relaxation, 127 runs (166 atoms): 404 to 3,787 s each on 16 vCPUs (AMD EPYC, Intel Xeon).", "HSE06 single point, 4 runs (166 atoms): 652 to 1,815 s each on 16 vCPUs (AMD EPYC, Intel Xeon)."]}